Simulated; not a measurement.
{"formula": "C18H17ClFNOS", "space_group": "P2_1", "property": "relaxed structure and formation energy", "method": {"name": "r²SCAN+rVV10", "program": "dft", "known_error": "On molecular and organic crystals with hydrogen in our tests, none with a Hubbard U, it put 14 formation energies 0.1 eV per atom below their measured enthalpies, and made volumes 5% too small, on average. Its competing phases and elements may have used any of our builds. Put on one zero, their energies agreed within 0.13 meV per atom in nine of ten, but about one magnetic run in fifty ended in another state."}, "notes": ["The hull is built from a list of measured and predicted phases of these elements, in the same method. Most of those were relaxed by a learned potential and then loosely by DFT, which in a few left the potential's cell as it was.", "The formation energy leaves out zero-point energy, which matters with so much hydrogen, and in our tests those of compounds rich in N–H bonds lay 0.06 to 0.19 eV per atom below their measured enthalpies.", "The cohesive energy is relative to free atoms, and not to free molecules.", "An organic compound can lie far above the hull and still keep, since its bonds change only over high barriers.", "The groups are judged by their atoms' distances, and leave out bonds to metals.", "A label such as C1 counts that element's sites, in the structure's order.", "Our list of phases has no other structure of this formula, so none was compared.", "In a crystal of molecules, the gap in r²SCAN+rVV10 was typically 35 to 45% narrower than by G₀W₀ in our tests."], "values": {"formation_energy_eV_per_atom": -0.135, "energy_above_hull_meV_per_atom": 222, "cohesive_energy_eV_per_atom": 4.92, "band_gap_eV": 2.95, "gap_is_direct": false, "least_direct_gap_eV": 2.98, "density_g_per_cm3": 1.45, "volume_Å3_per_atom": 10.04, "magnetic_order": "none", "covalent_groups_of_non_metals_per_formula_unit": {"C18H17ClFNOS": 1}, "dimensions_of_bonding": 0, "is_polar": true, "nearest_neighbours_Å": {"H–N": 1.01, "C–H": 1.08, "C–O": 1.22, "C–F": 1.34, "C–C": 1.38, "C–N": 1.39, "C–Cl": 1.73, "C–S": 1.8}, "neighbours": {"C1, C2, C3, C4, C6, C7, C8 and C17": "1 H at 1.08 to 1.09 Å and 2 C at 1.38 to 1.41 Å (C–C–C 119 to 121°)", "C5": "1 N at 1.39 Å and 2 C at 1.40 and 1.41 Å", "C9 and C14": "2 H at 1.09 Å (107 to 108° apart), 1 C at 1.53 to 1.54 Å and 1 S at 1.80 to 1.81 Å (C–C–S 113°)", "C10": "2 H at 1.09 Å (108° apart) and 2 C at 1.50 and 1.54 Å (C–C–C 110°)", "C11": "1 H at 1.09 Å, 1 N at 1.45 Å and 2 C at 1.52 and 1.54 Å", "C12": "3 C (2 at 1.39 and 1 at 1.52 Å)", "C13": "1 F at 1.34 Å and 2 C at 1.38 and 1.39 Å", "C15": "1 H at 1.10 Å and 3 C (1 at 1.51, 1 at 1.53 and 1 at 1.54 Å)", "C16": "1 O at 1.22 Å and 2 C at 1.50 and 1.51 Å", "C18": "2 C at 1.38 and 1.39 Å (120° apart) and 1 Cl at 1.73 Å", "H1, H2, H3, H4, H5, H6, H7, H8, H9, H10, H11, H12, H14, H15, H16 and H17": "1 C at 1.08 to 1.10 Å", "H13": "1 N at 1.01 Å, facing 1 O at 2.04 Å (N–H···O 159°)", "O": "1 C at 1.22 Å", "N": "1 H at 1.01 Å and 2 C at 1.39 and 1.45 Å (C–N–C 122°)", "S": "2 C at 1.80 and 1.81 Å (97° apart)", "Cl": "1 C at 1.73 Å", "F": "1 C at 1.34 Å"}, "lowest_mixture_of_other_formulas": [{"formula": "C", "share_of_atoms": 0.388}, {"formula": "CH4", "space_group": "I-43m", "share_of_atoms": 0.312, "formation_energy_eV_per_atom": -0.258, "structure_is_from": "the Materials Project"}, {"formula": "NH4Cl", "space_group": "P-43m", "share_of_atoms": 0.15, "formation_energy_eV_per_atom": -0.706, "structure_is_from": "the Materials Project"}, {"formula": "(H3O)F", "space_group": "Pnma", "share_of_atoms": 0.125, "formation_energy_eV_per_atom": -1.363, "structure_is_from": "the Materials Project"}, {"formula": "S", "share_of_atoms": 0.025}], "energy_above_that_mixture_meV_per_atom": 222}, "structure": {"cell": {"a": 9.774, "b": 8.475, "c": 10.398, "beta": 111.17}, "sites": [["C", "2a", -0.006, 0, 0.2584], ["C", "2a", 0.0349, 0.8037, 0.4838], ["C", "2a", 0.1023, 0.3099, 0.6222], ["C", "2a", 0.1213, 0.4093, 0.7337], ["C", "2a", 0.1318, 0.9942, 0.3647], ["C", "2a", 0.1502, 0.8949, 0.478], ["C", "2a", 0.1645, 0.0925, 0.991], ["C", "2a", 0.1779, 1.0017, 0.8846], ["C", "2a", 0.2233, 0.6128, 0.2774], ["C", "2a", 0.2369, 0.4889, 0.3898], ["C", "2a", 0.2467, 0.1713, 0.2429], ["C", "2a", 0.2581, 0.0695, 0.127], ["C", "2a", 0.2864, 0.8881, 0.9156], ["C", "2a", 0.3727, 0.4065, 0.1776], ["C", "2a", 0.3732, 0.2909, 0.2913], ["C", "2a", 0.3692, 0.3868, 0.4125], ["C", "2a", 0.3687, 0.9564, 0.1558], ["C", "2a", 0.3828, 0.8659, 0.0504], ["H", "2a", 0.0243, 0.5738, 0.8312], ["H", "2a", 0.0524, 0.7262, 0.5714], ["H", "2a", 0.081, 0.1837, 0.9675], ["H", "2a", 0.1069, 1.0189, 0.778], ["H", "2a", 0.1252, 0.6844, 0.2587], ["H", "2a", 0.1926, 0.2392, 0.6168], ["H", "2a", 0.138, 0.416, 0.3586], ["H", "2a", 0.1444, 0.2382, 0.2022], ["H", "2a", 0.2272, 0.4167, 0.8169], ["H", "2a", 0.2567, 0.8895, 0.5608], ["H", "2a", 0.248, 0.5476, 0.4865], ["H", "2a", 0.3177, 0.6926, 0.3116], ["H", "2a", 0.3481, 0.0417, 0.4223], ["H", "2a", 0.3798, 0.3425, 0.0893], ["H", "2a", 0.4447, 0.9377, 0.2603], ["H", "2a", 0.4682, 0.484, 0.2164], ["H", "2a", 0.4778, 0.2266, 0.326], ["O", "2a", 0.4763, 0.392, 0.5194], ["N", "2a", 0.2487, 0.0868, 0.3649], ["S", "2a", 0.2081, 0.5243, 0.1146], ["Cl", "2a", 0.4794, 0.2269, 0.9152], ["F", "2a", 0.3001, 0.7984, 0.8144]], "relaxed_in": "r²SCAN+rVV10", "before_relaxation": {"source": "a measured one from the Crystallography Open Database", "space_group": "P2_1", "cell": {"a": 10.133, "b": 8.577, "c": 10.561, "beta": 110.95}, "sites": [["C", "2a", 0.0063, 0, 0.2628], ["C", "2a", 0.0464, 0.8111, 0.486], ["C", "2a", 0.084, 0.3166, 0.6165], ["C", "2a", 0.104, 0.4109, 0.7267], ["C", "2a", 0.1384, 0.9976, 0.3665], ["C", "2a", 0.1563, 0.9005, 0.478], ["C", "2a", 0.1714, 0.0797, 0.9992], ["C", "2a", 0.1861, 0.9878, 0.8968], ["C", "2a", 0.2303, 0.6104, 0.2775], ["C", "2a", 0.2444, 0.4896, 0.3876], ["C", "2a", 0.2503, 0.1695, 0.2434], ["C", "2a", 0.2636, 0.0659, 0.1321], ["C", "2a", 0.2938, 0.8841, 0.9282], ["C", "2a", 0.3644, 0.4032, 0.1732], ["C", "2a", 0.3701, 0.2909, 0.2873], ["C", "2a", 0.3697, 0.3859, 0.4082], ["C", "2a", 0.3729, 0.959, 0.1604], ["C", "2a", 0.3892, 0.8682, 0.059], ["H", "2a", 0.0081, 0.5613, 0.8136], ["H", "2a", 0.0604, 0.747, 0.5607], ["H", "2a", 0.0982, 0.1519, 0.9781], ["H", "2a", 0.123, 0.9973, 0.808], ["H", "2a", 0.1496, 0.6767, 0.2673], ["H", "2a", 0.1582, 0.2567, 0.611], ["H", "2a", 0.1593, 0.4268, 0.362], ["H", "2a", 0.165, 0.2324, 0.207], ["H", "2a", 0.1924, 0.4153, 0.7953], ["H", "2a", 0.2438, 0.8963, 0.5479], ["H", "2a", 0.255, 0.5422, 0.4719], ["H", "2a", 0.314, 0.6757, 0.3052], ["H", "2a", 0.3245, 0.0955, 0.4374], ["H", "2a", 0.3692, 0.3435, 0.0969], ["H", "2a", 0.4363, 0.9484, 0.2489], ["H", "2a", 0.4467, 0.4706, 0.2043], ["H", "2a", 0.4601, 0.2345, 0.3139], ["O", "2a", 0.4708, 0.3855, 0.5123], ["N", "2a", 0.2513, 0.0877, 0.3644], ["S", "2a", 0.2084, 0.5218, 0.1168], ["Cl", "2a", 0.4731, 0.2367, 0.9047], ["F", "2a", 0.3104, 0.7937, 0.8294]]}}, "measured": ["Measured at an unlisted temperature: a = 10.133 Å, b = 8.577 Å, c = 10.561 Å and β = 110.95° (Journal of the American Chemical Society, 2007; COD 4109246). The relaxed volume is 6.3% smaller. In the measured cell, the relaxed fractional coordinates put every atom but H within 0.19 Å of its measured place, and every H within 0.58 Å. A measured place of H is often rough, above all where it was found with X-rays, which hardly see H and put it too near the atom that it is bonded to."], "notes_on_the_results": {"notes": ["DFT reaches this structure both by itself and after a learned potential has taken the relaxation's first steps. No distortion of lower symmetry was looked for, except any that an order of spins or orbitals brings, so the crystal may be unstable against one.", "Its volume ends 6% smaller than in the measured structure from which it began. The calculation leaves out thermal and zero-point expansion.", "The strongest bonds, judged by their lengths, form separate C₁₈H₁₇ONSClF groups, and the shortest contact between those is H–O at 2.04 Å. Between atoms other than H it is O–N at 3.01 Å.", "The formation energy is relative to graphite, H₂ molecules, O₂ molecules, N₂ molecules, orthorhombic S₈, Cl₂ molecules and F₂ molecules.", "No moments survive from a start with parallel spins.", "The band gap is indirect, from the zone-boundary point k = (0.5, 0, 0) to Γ. The least direct gap lies at the zone-boundary point k = (0.5, 0, −0.5). Here k is in the reciprocal axes of the conventional cell."]}, "run_times": {"relaxation_and_ground_state": ["The learned potential PET-MAD, first guess at the structure, which DFT may not use (80 atoms): 66 s on 4 vCPUs (AMD EPYC).", "r²SCAN+rVV10 single point, 2 runs (80 atoms, 18 k-points, spin-polarised): 70 to 84 s each on 16 vCPUs (Intel Xeon).", "r²SCAN+rVV10 relaxation, 3 runs (80 atoms): from 62 s (60 k-points, 2 steps) to 3.0 min (18 k-points, 15 steps) on 16 vCPUs (Intel Xeon), summing to 5.3 min.", "r²SCAN+rVV10 single point with band energies, 2 runs (80 atoms, 18 k-points): 71 s (bands at 27 k-points) and 2.1 min (bands at 60 k-points) on 16 vCPUs.", "Together these used 3.0 vCPU-hours."]}}